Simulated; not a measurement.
{"formula": "MgGeP2", "space_group": "I-42d", "property": "surface energy and band edges", "of": {"face": "(1 0 1)", "terminations": ["P, with Mg at 0.63 Å beneath it as cut", "Mg, with P at 0.79 Å beneath it as cut"]}, "method": {"name": "r²SCAN on a slab", "program": "dft"}, "notes": ["The cut breaks 8.6 Mg–P (2.54 Å) and 2.9 Ge–P (2.33 Å) bonds per nm², for the two new faces together.", "The slab's two sides differ, so its energy and stress are their means, and any pair of numbers is in the order of the terminations.", "The slab is bare and stoichiometric. A learned potential (PET-OMat) chose its cut.", "The remaining notes are on the crystal's structure and ground state.", "The gap in r²SCAN is typically 20 to 30% too narrow, by our tests."], "caution": "Some of these results are doubtful; see the notes after them.", "values": {"mean_surface_energy_J_per_m2": null, "ionisation_energy_eV": null, "electron_affinity_eV": null}, "structure": {"cell": {"a": 5.766, "c": 10.611}, "sites": [["Mg", "4a", 0, 0, 0], ["Ge", "4b", 0, 0, 0.5], ["P", "8d", 0.2805, 0.25, 0.125]], "relaxed_in": "r²SCAN", "starting_structure": "a calculated one from the Materials Project", "slab": {"atoms": 32, "thickness_A": 20.3, "surface_cell": {"a": 5.77, "b": 6.69, "gamma": 115.5}}}, "ground_state": {"method": "r²SCAN", "program": "dft", "energy_above_hull_meV_per_atom": 4, "magnetic_order": "none"}, "notes_on_the_results": {"notes": ["As cut, the slab has an electric field inside, from a polar cut or from charge that passes between its sides, and it wasn't relaxed. Another termination of this face needn't have one. Such a field tilts a slab's levels, and makes its energy depend on its thickness. So its figures are unreliable, and none is given as a value."], "on_the_method": {"known_error": "None applies, since it gives no value."}}, "run_times": {"this_property": ["The learned potential PET-OMat, first guess at the structure, which DFT may not use (8 atoms): 12 s on 4 vCPUs (AMD EPYC).", "The learned potential PET-OMat, screening and relaxations of candidate slabs, 3 runs (at most 128 atoms): from 49 s (1 face) to 3.5 min (13 faces) on 16 vCPUs, summing to 5.6 min.", "r²SCAN relaxation in a fixed cell, 8 runs (cell with vacuum): from 33 s (24 atoms, 9 k-points, 3 steps) to 7.8 min (64 atoms, 6 k-points, 8 steps) on 16 vCPUs, summing to 27 min.", "r²SCAN single point, 10 runs: from 4 s (8 atoms, 54 k-points) to 51 s (8 atoms, 1,170 k-points) on 4 vCPUs (AMD EPYC), summing to 3.2 min.", "r²SCAN single point, 17 runs: from 15 s (16 atoms, 105 k-points) to 12 min (64 atoms, 54 k-points, cell with vacuum) on 16 vCPUs, summing to 29 min.", "r²SCAN single point with band energies, 4 runs (cell with vacuum): from 96 s (40 atoms, 9 k-points, bands at 20 k-points) to 7.5 min (64 atoms, 15 k-points, bands at 18 k-points) on 16 vCPUs, summing to 17 min.", "r²SCAN single point with band energies (8 atoms, 75 k-points, bands at 1 k-point): 3 s on 4 vCPUs (AMD EPYC).", "HSE06 single point with band energies (8 atoms, 75 k-points, bands at 3 k-points): 31 s on 16 vCPUs (AMD EPYC).", "HSE06 single point, 4 runs (cell with vacuum): from 77 s (24 atoms, 4 k-points) to 21 min (48 atoms, 3 k-points) on 16 vCPUs, summing to 49 min.", "Together these used 35 vCPU-hours.", "These runs were for 6 cuts of its faces together."]}}